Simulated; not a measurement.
{"formula": "HfZrCo2Ir2Zn2", "space_group": "P-4m2", "property": "a calculation that gave no result", "of": {"calculation": "magnetocrystalline anisotropy", "settings": {"functional": "r2SCAN", "self-consistent": false}}, "method": {"name": "magnetocrystalline anisotropy, for the crystal as relaxed in r²SCAN", "program": "dft"}, "notes": ["The remaining notes are on the crystal's structure and ground state.", "r²SCAN puts the magnetic metals Cr, Fe and Co too low in energy beside many of their compounds, so one that has been made can seem unstable, most of all where that element is among its competing phases.", "r²SCAN can give a metal moments that are too large, or that the real one lacks, and can choose the wrong order."], "structure": {"cell": {"a": 4.402, "c": 6.12}, "sites": [["Hf", "1a", 0, 0, 0], ["Zr", "1c", 0.5, 0.5, 0.5], ["Co", "2g", 0, 0.5, 0.2481], ["Ir", "2g", 0, 0.5, 0.7521], ["Zn", "1b", 0.5, 0.5, 0], ["Zn", "1d", 0, 0, 0.5]], "relaxed_in": "r²SCAN", "starting_structure": "a calculated one from the Open Quantum Materials Database"}, "ground_state": {"method": "r²SCAN", "program": "dft", "energy_above_hull_meV_per_atom": 104, "magnetic_order": "antiferromagnetic"}, "notes_on_the_results": {"notes": ["The anisotropy is not settled, since the spins' response to spin–orbit coupling comes out unstable. An unstable response may be the method's fault, or the calculated collinear order may be no minimum."]}, "run_times": {"this_calculation": ["r²SCAN single point with force-theorem magnetic anisotropy, stopped by an error, 3 runs (16 atoms, 6×6×6 k-mesh, spin-polarised): 2.1 to 5.5 min each on 16 vCPUs (Intel Xeon), summing to 11 min."]}}